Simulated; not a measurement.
{"material": "In₀.₈₇₅Al₀.₁₂₅P₀.₂₅Sb₀.₇₅/MgSe₀.₂₅Te₀.₇₅ on CdSe₀.₅₆₂₅Te₀.₄₃₇₅(110)", "family": "junctions between semiconductors of different families", "design": {"substrate": "CdSe0.5625Te0.4375", "face": "110", "first": "In0.875Al0.125P0.25Sb0.75", "second": "MgSe0.25Te0.75"}, "junction": "In₀.₈₇₅Al₀.₁₂₅P₀.₂₅Sb₀.₇₅/MgSe₀.₂₅Te₀.₇₅ on CdSe₀.₅₆₂₅Te₀.₄₃₇₅(110)", "substrate": "CdSe0.5625Te0.4375", "face": "110", "method": "VASP. Each layer is strained to the substrate's lattice and relaxed in r²SCAN+rVV10. Its band edges are HSE06's, plus the shift that spin–orbit coupling gives the valence edge in r²SCAN. A superlattice of the two, relaxed in r²SCAN, lines them up. An alloy's conduction edge is the centre of its lowest unfolded valley. Its valence edge comes from the centre of its cell's three top levels, split again by the standard three-band formula, with its parents' calculated splitting under this strain and the cell's own strength of spin–orbit coupling.", "check_against_measurements": {"summary": "Against 14 measured junctions between families, the barrier for holes missed by 0.38 eV on average and by up to 0.75. Ten have germanium or its tin alloy as one side, six of them from one laboratory, and all ten steps came out too large in size. Only two join a III–V to a II–VI, and both came out about 0.2 eV too small. The other two, with silicon and copper chloride, came out 0.6 eV too small, and silicon-rich layers were left out of these rules after that was seen. Ten were measured on (001), where the offset depends on the interface's make-up, and all were calculated on (110). Barriers for electrons missed by 0.34 on average, their changes were no better than predicting none, and the gaps weren't scored.", "properties": {"barrier for holes": {"bar": "missed, with values 0.38 eV off on average against a bar of 0.34, though its error in a change is 0.17 where predicting no change has 0.49", "least_change_taken_as_resolved": "0.65 eV"}}, "failed": {"barrier for electrons": "an error in a change of 0.34 eV, against a bar of 0.17 and 0.33 for predicting no change"}}, "limits": "The atoms are at rest and the interfaces abrupt. Each layer is taken as coherent and uniform, whether or not it could be grown so. This method's gaps are mostly too small, by up to about 0.3 eV in cubic III–V compounds, 0.5 in cubic II–VI ones and 0.9 in ZnO, so it can close a narrow gap that is really open. Real interfaces between families mix and dope each other, which is left out. Against the centre of the top levels in cells of 256 atoms, in r²SCAN without spin–orbit coupling, an alloy's valence edge was mostly within 0.04 eV, but up to 0.12 too low in alloys of very unlike anions, whose highest, partly localised level lay up to 0.18 above it. The small cell also mixes the valleys, so the conduction edge can lie 0.3 eV above the cell's lowest level, and is then uncertain by about 0.1.", "definition": "A barrier is the step in energy that a carrier meets in passing from the first layer into the second, as the mean of the superlattice's two interfaces. For electrons it is the second layer's conduction edge less the first's, and for holes the first layer's valence edge less the second's.", "barriers_eV": {"HSE06": {"electrons": 0.992, "holes": 1.49}, "HSE06 with spin–orbit coupling": {"electrons": 0.992, "holes": 1.45}}, "alignment_as_calculated": "of type I, with both carriers in the first layer", "first_layer": {"material": "In0.875Al0.125P0.25Sb0.75", "cell": "one special quasirandom structure of 32 atoms", "unstrained_a_by_Vegards_law_A": 6.319, "mean_strain_in_plane_percent": -0.36, "strain_along_growth_axis_percent": -0.01, "mean_tensile_stress_in_plane_GPa": -0.3, "mean_bond_lengths_A": {"Al–P": 2.421, "Al–Sb": 2.689, "In–P": 2.601, "In–Sb": 2.8}, "band_gap_eV": {"HSE06": 0.582, "HSE06 with spin–orbit coupling": 0.4}, "HSE06_valleys_above_conduction_edge_eV": {"Γ": [0.0], "L": [0.68, 0.68, 0.66, 0.67], "X": [1.2, 1.16, 1.03], "Δ": [1.15, 1.16, 1.03]}, "splitting_of_top_two_valence_bands_from_its_parents_under_this_strain_eV": 0.028, "small_cells_own_highest_level_above_the_valence_edge_eV": 0.034, "structure_before_relaxing": {"cell_A": [[8.904, 0.0, 0.0], [0.0, 12.592, 0.0], [0.0, 0.0, 8.956]], "symbols": ["In", "P", "In", "Sb", "In", "P", "In", "Sb", "In", "P", "In", "P", "Al", "Sb", "Al", "Sb", "In", "Sb", "In", "Sb", "In", "Sb", "In", "Sb", "In", "Sb", "In", "Sb", "In", "Sb", "In", "Sb"], "positions_A": [[0.0, 0.0, 1.12], [0.0, 1.574, 3.358], [2.226, 3.148, 3.358], [2.226, 4.722, 1.12], [0.0, 0.0, 5.597], [0.0, 1.574, 7.836], [2.226, 3.148, 7.836], [2.226, 4.722, 5.597], [0.0, 6.296, 1.12], [0.0, 7.87, 3.358], [2.226, 9.444, 3.358], [2.226, 11.018, 1.12], [0.0, 6.296, 5.597], [0.0, 7.87, 7.836], [2.226, 9.444, 7.836], [2.226, 11.018, 5.597], [4.452, 0.0, 1.12], [4.452, 1.574, 3.358], [6.678, 3.148, 3.358], [6.678, 4.722, 1.12], [4.452, 0.0, 5.597], [4.452, 1.574, 7.836], [6.678, 3.148, 7.836], [6.678, 4.722, 5.597], [4.452, 6.296, 1.12], [4.452, 7.87, 3.358], [6.678, 9.444, 3.358], [6.678, 11.018, 1.12], [4.452, 6.296, 5.597], [4.452, 7.87, 7.836], [6.678, 9.444, 7.836], [6.678, 11.018, 5.597]]}, "structure_after_relaxing": {"cell_A": [[8.904, 0.0, 0.0], [0.0, 12.592, 0.0], [0.0, 0.0, 8.935]], "symbols": ["In", "P", "In", "Sb", "In", "P", "In", "Sb", "In", "P", "In", "P", "Al", "Sb", "Al", "Sb", "In", "Sb", "In", "Sb", "In", "Sb", "In", "Sb", "In", "Sb", "In", "Sb", "In", "Sb", "In", "Sb"], "positions_A": [[0.115, 0.077, 1.094], [0.038, 1.494, 3.323], [2.072, 3.042, 3.364], [2.155, 4.682, 1.134], [0.04, 0.199, 5.593], [0.032, 1.526, 7.833], [2.052, 3.093, 7.789], [2.066, 4.771, 5.548], [0.017, 6.446, 1.248], [0.046, 7.845, 3.425], [2.075, 9.468, 3.244], [2.112, 10.957, 1.06], [0.041, 6.484, 5.426], [0.116, 7.893, 7.752], [2.156, 9.594, 7.992], [2.149, 10.96, 5.671], [4.273, -0.182, 1.11], [4.426, 1.536, 3.318], [6.845, 3.012, 3.347], [6.759, 4.701, 1.128], [4.424, -0.055, 5.578], [4.44, 1.574, 7.835], [6.872, 3.064, 7.809], [6.839, 4.795, 5.559], [4.446, 6.246, 1.101], [4.439, 7.911, 3.334], [6.858, 9.341, 3.368], [6.731, 11.034, 1.149], [4.422, 6.281, 5.608], [4.319, 7.994, 7.851], [6.713, 9.446, 7.812], [6.758, 11.059, 5.56]]}}, "second_layer": {"material": "MgSe0.25Te0.75", "cell": "one special quasirandom structure of 32 atoms", "unstrained_a_by_Vegards_law_A": 6.323, "mean_strain_in_plane_percent": -0.43, "strain_along_growth_axis_percent": 0.24, "mean_tensile_stress_in_plane_GPa": -0.2, "mean_bond_lengths_A": {"Mg–Se": 2.603, "Mg–Te": 2.779}, "band_gap_eV": {"HSE06": 3.063, "HSE06 with spin–orbit coupling": 2.841}, "HSE06_valleys_above_conduction_edge_eV": {"Γ": [0.0], "X": [0.43, 0.43, 0.4], "Δ": [0.59, 0.59, 0.55], "L": [1.06, 1.06, 1.03, 1.04]}, "splitting_of_top_two_valence_bands_from_its_parents_under_this_strain_eV": 0.032, "small_cells_own_highest_level_above_the_valence_edge_eV": 0.011, "structure_before_relaxing": {"cell_A": [[8.904, 0.0, 0.0], [0.0, 12.592, 0.0], [0.0, 0.0, 8.965]], "symbols": ["Mg", "Se", "Mg", "Se", "Mg", "Te", "Mg", "Te", "Mg", "Te", "Mg", "Se", "Mg", "Te", "Mg", "Se", "Mg", "Te", "Mg", "Te", "Mg", "Te", "Mg", "Te", "Mg", "Te", "Mg", "Te", "Mg", "Te", "Mg", "Te"], "positions_A": [[0.0, 0.0, 1.121], [0.0, 1.574, 3.362], [2.226, 3.148, 3.362], [2.226, 4.722, 1.121], [0.0, 0.0, 5.603], [0.0, 1.574, 7.844], [2.226, 3.148, 7.844], [2.226, 4.722, 5.603], [0.0, 6.296, 1.121], [0.0, 7.87, 3.362], [2.226, 9.444, 3.362], [2.226, 11.018, 1.121], [0.0, 6.296, 5.603], [0.0, 7.87, 7.844], [2.226, 9.444, 7.844], [2.226, 11.018, 5.603], [4.452, 0.0, 1.121], [4.452, 1.574, 3.362], [6.678, 3.148, 3.362], [6.678, 4.722, 1.121], [4.452, 0.0, 5.603], [4.452, 1.574, 7.844], [6.678, 3.148, 7.844], [6.678, 4.722, 5.603], [4.452, 6.296, 1.121], [4.452, 7.87, 3.362], [6.678, 9.444, 3.362], [6.678, 11.018, 1.121], [4.452, 6.296, 5.603], [4.452, 7.87, 7.844], [6.678, 9.444, 7.844], [6.678, 11.018, 5.603]]}, "structure_after_relaxing": {"cell_A": [[8.904, 0.0, 0.0], [0.0, 12.592, 0.0], [0.0, 0.0, 8.964]], "symbols": ["Mg", "Se", "Mg", "Se", "Mg", "Te", "Mg", "Te", "Mg", "Te", "Mg", "Se", "Mg", "Te", "Mg", "Se", "Mg", "Te", "Mg", "Te", "Mg", "Te", "Mg", "Te", "Mg", "Te", "Mg", "Te", "Mg", "Te", "Mg", "Te"], "positions_A": [[0.135, 0.015, 1.23], [0.064, 1.536, 3.336], [2.106, 3.133, 3.229], [2.208, 4.687, 1.142], [0.137, 0.031, 5.468], [0.057, 1.507, 7.848], [2.209, 3.232, 7.97], [2.215, 4.65, 5.576], [0.125, 6.222, 1.096], [0.077, 7.887, 3.323], [2.226, 9.644, 3.374], [2.195, 11.034, 1.152], [0.024, 6.316, 5.596], [0.067, 7.909, 7.857], [2.2, 9.688, 7.85], [2.194, 11.041, 5.585], [4.318, -0.09, 1.138], [4.402, 1.563, 3.346], [6.811, 2.998, 3.371], [6.69, 4.694, 1.156], [4.314, -0.075, 5.58], [4.387, 1.523, 7.855], [6.684, 3.075, 7.868], [6.687, 4.679, 5.595], [4.32, 6.209, 1.138], [4.39, 7.903, 3.341], [6.694, 9.422, 3.339], [6.706, 11.082, 1.139], [4.424, 6.314, 5.606], [4.38, 7.921, 7.88], [6.694, 9.468, 7.859], [6.706, 11.068, 5.577]]}}, "superlattice_before_relaxing": {"cell_A": [[8.904, 0.0, 0.0], [0.0, 12.592, 0.0], [0.0, 0.0, 35.797]], "symbols": ["In", "P", "In", "Sb", "In", "P", "In", "Sb", "In", "P", "In", "P", "Al", "Sb", "Al", "Sb", "In", "Sb", "In", "Sb", "In", "Sb", "In", "Sb", "In", "Sb", "In", "Sb", "In", "Sb", "In", "Sb", "In", "P", "In", "Sb", "In", "P", "In", "Sb", "In", "P", "In", "P", "Al", "Sb", "Al", "Sb", "In", "Sb", "In", "Sb", "In", "Sb", "In", "Sb", "In", "Sb", "In", "Sb", "In", "Sb", "In", "Sb", "Mg", "Se", "Mg", "Se", "Mg", "Te", "Mg", "Te", "Mg", "Te", "Mg", "Se", "Mg", "Te", "Mg", "Se", "Mg", "Te", "Mg", "Te", "Mg", "Te", "Mg", "Te", "Mg", "Te", "Mg", "Te", "Mg", "Te", "Mg", "Te", "Mg", "Se", "Mg", "Se", "Mg", "Te", "Mg", "Te", "Mg", "Te", "Mg", "Se", "Mg", "Te", "Mg", "Se", "Mg", "Te", "Mg", "Te", "Mg", "Te", "Mg", "Te", "Mg", "Te", "Mg", "Te", "Mg", "Te", "Mg", "Te"], "positions_A": [[0.115, 0.077, 1.094], [0.038, 1.494, 3.323], [2.072, 3.042, 3.364], [2.155, 4.682, 1.134], [0.04, 0.199, 5.593], [0.032, 1.526, 7.833], [2.052, 3.093, 7.789], [2.066, 4.771, 5.548], [0.017, 6.446, 1.248], [0.046, 7.845, 3.425], [2.075, 9.468, 3.244], [2.112, 10.957, 1.06], [0.041, 6.484, 5.426], [0.116, 7.893, 7.752], [2.156, 9.594, 7.992], [2.149, 10.96, 5.671], [4.273, 12.41, 1.11], [4.426, 1.536, 3.318], [6.845, 3.012, 3.347], [6.759, 4.701, 1.128], [4.424, 12.537, 5.578], [4.44, 1.574, 7.835], [6.872, 3.064, 7.809], [6.839, 4.795, 5.559], [4.446, 6.246, 1.101], [4.439, 7.911, 3.334], [6.858, 9.341, 3.368], [6.731, 11.034, 1.149], [4.422, 6.281, 5.608], [4.319, 7.994, 7.851], [6.713, 9.446, 7.812], [6.758, 11.059, 5.56], [0.115, 0.077, 10.029], [0.038, 1.494, 12.259], [2.072, 3.042, 12.3], [2.155, 4.682, 10.069], [0.04, 0.199, 14.528], [0.032, 1.526, 16.768], [2.052, 3.093, 16.724], [2.066, 4.771, 14.484], [0.017, 6.446, 10.183], [0.046, 7.845, 12.36], [2.075, 9.468, 12.179], [2.112, 10.957, 9.995], [0.041, 6.484, 14.361], [0.116, 7.893, 16.687], [2.156, 9.594, 16.927], [2.149, 10.96, 14.607], [4.273, 12.41, 10.045], [4.426, 1.536, 12.253], [6.845, 3.012, 12.282], [6.759, 4.701, 10.064], [4.424, 12.537, 14.513], [4.44, 1.574, 16.77], [6.872, 3.064, 16.744], [6.839, 4.795, 14.494], [4.446, 6.246, 10.036], [4.439, 7.911, 12.269], [6.858, 9.341, 12.303], [6.731, 11.034, 10.084], [4.422, 6.281, 14.543], [4.319, 7.994, 16.786], [6.713, 9.446, 16.747], [6.758, 11.059, 14.495], [0.135, 0.015, 19.1], [0.064, 1.536, 21.206], [2.106, 3.133, 21.099], [2.208, 4.687, 19.012], [0.137, 0.031, 23.338], [0.057, 1.507, 25.718], [2.209, 3.232, 25.841], [2.215, 4.65, 23.446], [0.125, 6.222, 18.966], [0.077, 7.887, 21.193], [2.226, 9.644, 21.244], [2.195, 11.034, 19.022], [0.024, 6.316, 23.466], [0.067, 7.909, 25.727], [2.2, 9.688, 25.72], [2.194, 11.041, 23.455], [4.318, 12.502, 19.008], [4.402, 1.563, 21.217], [6.811, 2.998, 21.241], [6.69, 4.694, 19.027], [4.314, 12.517, 23.45], [4.387, 1.523, 25.725], [6.684, 3.075, 25.738], [6.687, 4.679, 23.465], [4.32, 6.209, 19.008], [4.39, 7.903, 21.212], [6.694, 9.422, 21.209], [6.706, 11.082, 19.009], [4.424, 6.314, 23.476], [4.38, 7.921, 25.75], [6.694, 9.468, 25.729], [6.706, 11.068, 23.447], [0.135, 0.015, 28.064], [0.064, 1.536, 30.17], [2.106, 3.133, 30.063], [2.208, 4.687, 27.976], [0.137, 0.031, 32.302], [0.057, 1.507, 34.682], [2.209, 3.232, 34.804], [2.215, 4.65, 32.41], [0.125, 6.222, 27.93], [0.077, 7.887, 30.157], [2.226, 9.644, 30.208], [2.195, 11.034, 27.986], [0.024, 6.316, 32.43], [0.067, 7.909, 34.69], [2.2, 9.688, 34.683], [2.194, 11.041, 32.418], [4.318, 12.502, 27.972], [4.402, 1.563, 30.18], [6.811, 2.998, 30.205], [6.69, 4.694, 27.99], [4.314, 12.517, 32.414], [4.387, 1.523, 34.689], [6.684, 3.075, 34.702], [6.687, 4.679, 32.429], [4.32, 6.209, 27.972], [4.39, 7.903, 30.175], [6.694, 9.422, 30.173], [6.706, 11.082, 27.973], [4.424, 6.314, 32.44], [4.38, 7.921, 34.714], [6.694, 9.468, 34.692], [6.706, 11.068, 32.41]]}, "superlattice_after_relaxing": {"cell_A": [[8.904, 0.0, 0.0], [0.0, 12.592, 0.0], [0.0, 0.0, 35.797]], "symbols": ["In", "P", "In", "Sb", "In", "P", "In", "Sb", "In", "P", "In", "P", "Al", "Sb", "Al", "Sb", "In", "Sb", "In", "Sb", "In", "Sb", "In", "Sb", "In", "Sb", "In", "Sb", "In", "Sb", "In", "Sb", "In", "P", "In", "Sb", "In", "P", "In", "Sb", "In", "P", "In", "P", "Al", "Sb", "Al", "Sb", "In", "Sb", "In", "Sb", "In", "Sb", "In", "Sb", "In", "Sb", "In", "Sb", "In", "Sb", "In", "Sb", "Mg", "Se", "Mg", "Se", "Mg", "Te", "Mg", "Te", "Mg", "Te", "Mg", "Se", "Mg", "Te", "Mg", "Se", "Mg", "Te", "Mg", "Te", "Mg", "Te", "Mg", "Te", "Mg", "Te", "Mg", "Te", "Mg", "Te", "Mg", "Te", "Mg", "Se", "Mg", "Se", "Mg", "Te", "Mg", "Te", "Mg", "Te", "Mg", "Se", "Mg", "Te", "Mg", "Se", "Mg", "Te", "Mg", "Te", "Mg", "Te", "Mg", "Te", "Mg", "Te", "Mg", "Te", "Mg", "Te", "Mg", "Te"], "positions_A": [[0.098, -0.018, 1.431], [0.029, 1.637, 3.421], [2.074, 3.192, 3.302], [2.158, 4.73, 0.983], [0.042, 0.301, 5.661], [0.036, 1.62, 7.893], [2.06, 3.184, 7.833], [2.058, 4.839, 5.565], [0.009, 6.434, 1.377], [0.041, 7.921, 3.475], [2.087, 9.532, 3.306], [2.138, 11.026, 1.181], [0.044, 6.569, 5.471], [0.127, 7.99, 7.781], [2.165, 9.691, 8.029], [2.154, 11.054, 5.713], [4.314, 12.385, 1.317], [4.441, 1.69, 3.347], [6.85, 3.183, 3.318], [6.759, 4.722, 0.984], [4.426, 12.642, 5.584], [4.444, 1.661, 7.858], [6.874, 3.152, 7.839], [6.844, 4.886, 5.59], [4.456, 6.262, 1.194], [4.445, 7.984, 3.37], [6.853, 9.431, 3.38], [6.731, 10.978, 1.069], [4.415, 6.345, 5.64], [4.317, 8.075, 7.876], [6.712, 9.53, 7.843], [6.761, 11.15, 5.583], [0.112, 0.16, 10.076], [0.037, 1.575, 12.306], [2.081, 3.117, 12.38], [2.158, 4.761, 10.133], [0.039, 0.299, 14.581], [0.032, 1.631, 16.804], [2.082, 3.152, 16.74], [2.064, 4.891, 14.545], [0.016, 6.529, 10.2], [0.043, 7.952, 12.356], [2.086, 9.56, 12.204], [2.119, 11.051, 10.028], [0.039, 6.611, 14.349], [0.132, 7.832, 16.727], [2.179, 9.519, 16.823], [2.153, 11.049, 14.627], [4.278, 12.504, 10.071], [4.433, 1.602, 12.301], [6.843, 3.095, 12.328], [6.756, 4.783, 10.1], [4.429, 12.637, 14.589], [4.449, 1.651, 16.863], [6.852, 3.115, 16.692], [6.846, 4.912, 14.513], [4.446, 6.338, 10.074], [4.445, 8.001, 12.312], [6.853, 9.456, 12.372], [6.73, 11.117, 10.125], [4.428, 6.395, 14.604], [4.312, 7.932, 16.953], [6.708, 9.368, 16.778], [6.759, 11.128, 14.614], [0.126, 0.112, 18.847], [0.07, 1.417, 21.134], [2.102, 3.02, 21.133], [2.177, 4.581, 19.074], [0.14, -0.049, 23.297], [0.06, 1.438, 25.671], [2.212, 3.166, 25.783], [2.212, 4.603, 23.417], [0.145, 6.163, 18.961], [0.066, 7.844, 21.176], [2.21, 9.589, 21.185], [2.145, 10.963, 18.891], [0.009, 6.256, 23.441], [0.062, 7.826, 25.716], [2.197, 9.602, 25.679], [2.191, 10.96, 23.414], [4.313, 12.431, 18.95], [4.382, 1.432, 21.219], [6.801, 2.844, 21.228], [6.711, 4.649, 19.104], [4.311, 12.43, 23.467], [4.389, 1.458, 25.713], [6.686, 3.009, 25.685], [6.687, 4.594, 23.408], [4.291, 6.099, 19.055], [4.384, 7.86, 21.22], [6.687, 9.373, 21.215], [6.744, 11.09, 19.048], [4.437, 6.242, 23.458], [4.377, 7.841, 25.726], [6.686, 9.375, 25.69], [6.707, 11.004, 23.444], [0.126, -0.068, 28.016], [0.067, 1.459, 30.123], [2.11, 3.059, 29.976], [2.204, 4.621, 27.912], [0.142, -0.063, 32.252], [0.043, 1.382, 34.656], [2.213, 3.072, 34.571], [2.211, 4.596, 32.278], [0.122, 6.157, 27.938], [0.068, 7.806, 30.178], [2.217, 9.566, 30.163], [2.191, 10.955, 27.94], [0.014, 6.242, 32.473], [0.071, 7.93, 34.699], [2.187, 9.749, 34.735], [2.195, 10.964, 32.371], [4.321, 12.413, 27.94], [4.394, 1.483, 30.144], [6.802, 2.906, 30.127], [6.693, 4.621, 27.937], [4.312, 12.425, 32.367], [4.411, 1.382, 34.675], [6.694, 2.995, 34.608], [6.685, 4.598, 32.348], [4.322, 6.126, 27.935], [4.38, 7.823, 30.133], [6.682, 9.331, 30.103], [6.705, 10.999, 27.917], [4.431, 6.235, 32.398], [4.365, 7.936, 34.618], [6.686, 9.449, 34.565], [6.705, 11.014, 32.289]]}, "run_times": ["r²SCAN+rVV10 relaxation of a strained layer in VASP, 2 runs (32 atoms): 3,473 to 3,610 s each on 16 vCPUs (AMD EPYC).", "r²SCAN and HSE06 levels of a strained layer in VASP, 2 runs (32 atoms): 1,774 to 3,164 s each on 16 vCPUs (AMD EPYC).", "r²SCAN levels of a strained layer, without and with spin–orbit coupling, in VASP, 2 runs (32 atoms): 907 to 909 s each on 16 vCPUs (AMD EPYC, Intel Xeon).", "r²SCAN relaxation of the superlattice in VASP (128 atoms): 5,094 s on 60 vCPUs (AMD EPYC)."]}